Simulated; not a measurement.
{"material": "amorphous C₄₈B₂₆N₂₆ at 3.254 g/cm³", "nominal_atomic_percent": {"B": 26.0, "C": 48.0, "N": 26.0}, "how_its_cells_were_made": "Learned potentials (NEPs) cooled 6 melts of about 100 atoms (starting temperature 5300 to 5700 K) at 11 to 47 K/ps, at the stated density. Of several coolings of each, the amorphous one of lowest energy was annealed by the learned potential PET-MAD. The amorphous ones were 6 from NEP89. VASP, in r²SCAN+rVV10 without spin, then relaxed each glass's atoms at 0 K. Springs hindered gas molecules from forming while it was hot. The density is an input. So fast a quench leaves far more dangling bonds than a real film has, and the composition may really crystallise or unmix.", "cell": "Number 2 of 6. One cell's values scatter about the glass's.", "atoms_in_the_cell": {"B": 26, "C": 48, "N": 26}, "structure": {"method": "A learned potential's quench, last relaxed in r²SCAN+rVV10 by our DFT code.", "cubic_cell_side_angstrom": 8.543, "positions_angstrom": {"B": [[7.45, 0.17, 7.42], [7.22, 3.77, 1.88], [0.81, 5.16, 1.56], [2.86, 7.28, 2.3], [2.07, 0.78, 1.48], [2.74, 3.29, 1.31], [4.45, 3.46, 8.14], [3.14, 5.48, 0.74], [6.57, 2.5, 0.08], [1.61, 0.18, 6.46], [3.8, 7.92, 0.43], [6.28, 0.22, 3.13], [4.37, 4.3, 4.71], [7.77, 6.59, 0.93], [6.0, 0.03, 0.57], [3.82, 3.5, 2.57], [2.47, 0.23, 4.05], [5.54, 2.06, 1.82], [1.48, 7.3, 0.15], [0.4, 7.6, 3.05], [4.38, 2.0, 4.13], [4.62, 7.39, 7.22], [5.39, 5.89, 0.56], [7.29, 5.86, 3.37], [2.96, 2.16, 5.69], [2.28, 3.92, 7.26]], "C": [[7.3, 5.12, 7.67], [7.61, 5.58, 5.32], [6.19, 6.93, 3.84], [0.05, 3.32, 7.37], [0.56, 2.59, 1.78], [8.45, 4.62, 4.77], [8.1, 1.5, 1.88], [0.71, 2.26, 6.8], [2.1, 4.05, 3.97], [7.64, 0.75, 5.53], [3.6, 7.72, 4.5], [0.22, 0.92, 6.82], [8.24, 6.9, 5.63], [4.17, 5.5, 5.71], [0.27, 5.51, 7.63], [0.06, 0.92, 4.42], [7.24, 3.58, 7.55], [0.41, 2.32, 4.27], [0.73, 7.28, 4.58], [3.09, 6.76, 6.89], [4.82, 8.35, 5.12], [5.03, 2.97, 6.68], [6.39, 1.56, 5.38], [5.47, 0.89, 4.36], [3.14, 1.55, 8.04], [6.3, 3.71, 6.31], [6.52, 5.25, 6.32], [6.41, 4.7, 2.79], [1.66, 6.19, 5.14], [6.67, 3.04, 4.98], [5.38, 6.28, 6.19], [7.95, 0.42, 3.09], [5.74, 3.81, 3.87], [1.77, 2.65, 3.98], [3.12, 6.58, 5.39], [4.51, 0.31, 6.52], [2.83, 1.71, 4.04], [7.19, 7.91, 5.98], [1.27, 4.93, 4.56], [0.82, 6.41, 6.52], [5.08, 6.5, 3.07], [3.13, 0.97, 6.69], [3.38, 5.24, 7.08], [8.05, 3.27, 4.61], [1.24, 0.06, 4.93], [8.38, 0.39, 0.95], [5.91, 7.35, 5.28], [5.54, 1.48, 6.71]], "N": [[1.05, 0.1, 0.64], [4.19, 2.97, 5.48], [1.76, 2.23, 1.63], [2.2, 4.71, 1.34], [5.3, 5.54, 2.13], [1.85, 2.8, 6.35], [2.83, 6.92, 0.87], [3.89, 7.06, 3.21], [6.8, 5.64, 0.32], [4.22, 5.02, 8.36], [1.96, 8.32, 2.67], [3.31, 0.74, 0.54], [6.36, 1.12, 7.89], [3.36, 4.35, 3.61], [5.09, 7.41, 0.16], [1.75, 7.34, 7.19], [5.01, 2.82, 3.03], [7.44, 8.05, 0.49], [0.52, 6.17, 0.33], [3.0, 2.93, 8.34], [5.28, 2.89, 0.58], [0.9, 4.27, 7.66], [0.08, 3.86, 1.74], [8.38, 6.34, 2.39], [5.53, 0.55, 1.87], [7.0, 2.34, 1.58]]}}, "density": {"method": "It's an input.", "g_per_cm3": 3.25}, "pressure": {"method": "The static pressure at that density, in r²SCAN+rVV10 by our DFT code.", "known_error": "It was within 1.5 GPa of VASP's in 19 films. It depends on the quench, and isn't a prediction of a deposited film's stress.", "caution": "Some of these results are doubtful; see the notes after them.", "gpa": 23.2, "notes_on_the_results": {"caution": ["At this density the quenched network is strongly compressed, so the values below aren't those of a film that is free of stress."]}}, "thermal_conductivity": {"method": "Calculated by the harmonic theory of Allen and Feldman, in r²SCAN+rVV10 without spin, by our plane-wave PAW DFT code. That relaxed the cell's atoms again at its volume, to 0.003 eV/Å, and found its force constants by perturbation theory, at 500 eV and the k-point (¼, ¼, ¼). They were interpolated to 4×4×4 wavevectors, with the long-ranged forces of the Born charges. A mode's diffusivity sums its couplings to the others by the heat flux, and we gave that sum's delta function a Gaussian's standard deviation of 2.9 meV, which is four spacings of the lower half of the modes. The modes have Bose–Einstein statistics, and the structure is frozen at every temperature. Anharmonicity, the long free paths of sound waves, any electrons' heat and a film's interfaces are left out.", "known_error": "It failed its check, and can read far too low. For 17 films of silicon nitride, silicon and carbon at room temperature, it gave a median 0.7 of the measured value, and 0.4 to 1.0 for eight in ten. It told them apart no better than one constant does. Hydrogenated silicon came out at a third of the measured value, and a bulk diamond-like carbon at under a tenth. Three carbon films read 0.8 to 1.5 at room temperature, and 0.4 to 0.9 at 100 K.", "cautions": ["Some of these results are doubtful; see the notes after them."], "at_300_k_w_per_m_k": 2.22, "along_x_y_and_z_at_300_k_w_per_m_k": [2.42, 2.48, 1.76], "by_temperature_w_per_m_k": {"100 K": 0.475, "150 K": 0.926, "200 K": 1.4, "250 K": 1.84, "300 K": 2.22, "400 K": 2.8, "500 K": 3.19, "600 K": 3.45}, "notes_on_the_results": {"cautions": ["In this cell, halving or doubling the Gaussian changes the value at 300 K by 14%.", "In this cell, halving or doubling the Gaussian changes the value at 100 K by 45%."]}}, "dielectric_response": {"method": "Perturbation theory in r²SCAN+rVV10 by our DFT code, on a shifted 2×2×2 mesh, with the ions' part from the harmonic modes at Γ. One soft mode can dominate that part in a cell.", "known_error": "These weren't checked against measurements, and defect levels in a quenched cell's gap can inflate them. In 16 cells the electronic constant was a median 7% above that of a method in VASP, and the static one 11%.", "electronic_dielectric_constant": 8.71, "static_dielectric_constant": 12.1, "mean_born_charges_e": {"B": 1.85, "C": 0.08, "N": -2.01}}, "run_times": ["r²SCAN+rVV10 relaxation, perturbation theory with a field and Allen–Feldman sums in our DFT code (100 atoms): 344 s on 16 vCPUs (AMD EPYC)."]}